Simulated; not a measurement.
{"material": "amorphous SiO₂/largely crystalline HfO₂ with an oxide layer of 50% Nb and 50% Tm", "family": "dipole layers between amorphous silica and largely crystalline hafnia", "design": {"dopant": "Tm", "codopant": "Nb", "share": 50}, "added_cations_1e14_per_cm2": {"Nb": 3.63, "Tm": 3.63}, "method": "Learned potentials made this structure. NEP89 quenched the two films, and PET-MAD relaxed them, and then, with every mass set to 25 u, melted the middle of the stack at 5000 K, held it at 3200 K for 4.5 ps, cooled it to 1400 K in 9 ps and then to 100 K, and relaxed it. r²SCAN in our DFT code at 500 eV (PAW, Γ point, dipole correction) then relaxed it for up to 12 steps, towards 0.12 eV/Å. Atoms tagged 0 stayed where the potentials put them, and those tagged 2 moved as one body. The undoped stacks' and crystalline oxides' values were calculated beforehand in our DFT code, with the same PAW files. A threshold shift is the vacuum step of a blank, which is the same stack with a layer of HfO₂, less this stack's. The learned potential is poor for open 4f shells, so it melted Lu in place of Tm, and only the DFT relaxation tells the two apart. There Tm is trivalent, with its 4f electrons held in the core, so their levels are left out of the gap.", "check_against_measurements": {"summary": "This method missed its check against measured shifts twice. At first, against the stack with no layer, only three of La, Al, Y, Mg and Sc had the right sign, where four were asked. The blank was brought in after that, and Ti, Ta, Sr and three lanthanides were tried, the last with Y standing in for them in the melt. Differences between layers were then 0.32 V off (root mean square), where 0.25 was allowed and predicting no change gives 0.44. Against the blank, ten of the 11 shifts were too negative, and two of the three measured as positive weren't reproduced. The most negative shift was about twice the largest reported for it, and for the four new elements with negative measured shifts, differences were no better than predicting none. So the check supports a large change's direction, and not its size. Most measured doses are unknown, and two values are inferred from abstracts. The other elements, and the gap, thickness and energy, are unchecked.", "properties": {"threshold shift": {"bar": "missed, with differences between layers 0.32 V off, where 0.25 was allowed and predicting no change gives 0.44, and two of three measured positive shifts not reproduced", "least_change_taken_as_resolved": "0.75 V"}}}, "limits": "There is no silicon channel, gate metal or fixed charge, and the layer was put at the interface by hand. The potentials have no explicit long-range electrostatics. PET-MAD's energies favour large dipoles more than r²SCAN's do, so it probably exaggerates differences between layers. The slab's free faces can set its gap. The melt's height is fixed by an assumed volume for each oxide, which the added thickness mostly repeats.", "caution": "Some of these results are doubtful; see the notes after them.", "zero_of_the_shifts": "The blank only adds HfO₂ to HfO₂, which should shift nothing, yet its vacuum step lies 0.26 ± 0.05 V from that of the stack with no layer, for an unknown cause. So the zero of these shifts is unsure by about that much, and those from the blank were mostly more negative than the measured ones. This layer's mean shift is negative from the blank and positive from the stack with no layer, so the calculation doesn't show which way it moves a threshold.", "cells": 128, "threshold_shift_V": {"mean": -0.153, "standard_error": 0.073}, "added_thickness_angstrom": {"mean": 2.942, "standard_error": 0.022}, "slab_gap_r2SCAN_plus_HSE06_opening_eV": {"mean": 4.283, "standard_error": 0.04}, "energy_per_cation_from_crystalline_oxide_eV": {"mean": 0.077, "standard_error": 0.031}, "single_cells_shifts_V": [0.57, -0.64, -0.56, -1.71, -0.9, 0.61, 0.23, -0.51, 0.16, -0.34, -0.66, -0.06, -1.43, -0.64, 0.04, 0.07, -1.34, -0.48, -0.98, 0.45, -0.44, -0.33, -1.03, -0.18, -0.1, 0.95, -0.53, -0.49, 0.25, -0.62, 0.65, 0.17, -0.71, 0.55, 0.67, -0.48, -0.1, 0.2, 0.92, -0.5, -0.91, 0.25, -0.38, -0.22, 0.23, -0.07, 1.18, 0.12, 0.43, -0.2, -1.12, -0.7, 0.62, 0.1, 0.88, 1.27, 0.08, 0.2, 0.34, -0.11, -1.74, -0.24, 0.99, -0.46, -0.82, -0.75, -0.68, 1.12, -0.11, 0.57, 0.59, -0.79, 0.64, 0.08, -0.56, -0.56, -0.44, -1.61, -0.47, -0.41, -2.95, -0.27, -0.56, 1.06, 0.02, 0.58, -0.66, 2.06, -1.06, -1.64, 0.69, 0.31, 1.73, 0.99, -1.78, -1.62, -1.0, 1.06, 0.13, -0.83, -0.36, -0.52, -0.56, 1.22, 1.14, 0.48, 0.29, 0.07, -1.55, -1.37, -0.56, 0.7, -0.79, -1.11, -0.02, 1.08, -0.07, -0.63, -0.18, -0.76, -0.14, 0.65, 0.52, -1.19, -0.29, -1.1, 1.58, 0.51], "report": "Means over 128 cells, each ± its standard error. Learned potentials melted, quenched and relaxed them, and r²SCAN relaxed their middles further.\nThreshold shift from the blank: −0.15 ± 0.07 V. Single cells scatter by 0.83 V, with quartiles of −0.65, −0.18 and +0.45 V.\nThat is a dipole of −0.06 ± 0.03 D for each added cation, counted positive where the hafnia's side is positive.\nFrom the stack with no layer, the shift would be +0.11 ± 0.07 V. The check against measurements didn't settle which zero is better. The two zeros give opposite signs here.\nFormal ionic charges on the same atoms, with no electronic screening, would give +0.13 ± 0.34 V from the blank.\nIn 4 of the cells, HSE06 at fixed atoms moves the shift by −0.00 ± 0.02 V. That isn't included.\nNo measured shift was compared for Nb.\nNo measured shift was compared for Tm.\nNb: effective coordination number 4.6, with Nb–O bonds of 1.92 Å. Of its oxygens, 23% also bind Si and 56% Hf. Its depths have a standard deviation of 1.8 Å.\nTm: effective coordination number 5.2, with Tm–O bonds of 2.21 Å. Of its oxygens, 39% also bind Si and 50% Hf. Its depths have a standard deviation of 2.0 Å.\nAgainst the stack with no layer, Si–O–Si bridges change by −1.6 ± 0.2 a cell, and oxygens on just one Si by +3.3 ± 0.4. Against the blank, whose HfO₂ itself opens about two bridges, they change by +0.4 ± 0.2 and −0.8 ± 0.3.\nThickness added to the stack with no layer: +2.94 ± 0.02 Å. The melt was held 2.90 Å taller, by an assumed 40.0 Å³ for each added cation with its oxygen, so this thickness mostly repeats an input.\nGap of the whole slab: 4.28 ± 0.04 eV, against 5.09 in the blank. It is r²SCAN's mean of 3.19 eV, plus the 1.10 eV that HSE06 adds in 4 of the cells.\nIn r²SCAN the highest filled state lies 95% on O, with 28% in the two unmelted outer layers. In r²SCAN the lowest empty state lies 59% on Nb, 33% on O, with 3% in the two unmelted outer layers. A state's shares are as our DFT code divides it among the atoms, and another division would give other shares.\nEnergy to take in a cation from Nb₂O₅ (space group 15, relaxed in r²SCAN in VASP) and Tm₂O₃ (space group 206, relaxed in r²SCAN in VASP): +0.08 ± 0.03 eV. It includes what the fast quench leaves in the glass.\nThe learned potential is poor for open 4f shells, so it melted Lu in place of Tm, and only the DFT relaxation tells the two apart. There Tm is trivalent, with its 4f electrons held in the core, so their levels are left out of the gap.\nr²SCAN's root mean square force on the melted atoms was 0.20 eV/Å before it relaxed them. The largest force left in a cell has a median of 0.10 eV/Å, and is at most 1.64.", "notes_on_the_results": {"known_limit": "Where our DFT code holds a lanthanide's 4f shell in the core, it uses pslibrary's PAW files with an added f projector. That projector was set by agreement with VASP, so a repeat in VASP isn't wholly independent. "}, "run_times": ["melt and quench of 2 cells with the learned potential PET-MAD, 64 runs (168 atoms): 2,195 to 6,364 s each on 4 vCPUs (AMD EPYC, Intel Xeon).", "r²SCAN relaxation in our DFT code, 128 runs (168 atoms): 156 to 834 s each on 16 vCPUs (AMD EPYC, Intel Xeon).", "HSE06 single point in our DFT code, 4 runs (168 atoms): 662 to 961 s each on 16 vCPUs (AMD EPYC)."]}